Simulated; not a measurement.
{"formula": "Ba2NbMoN5", "space_group": "Cmc2_1", "property": "band gap", "method": {"name": "HSE06, without phonons or spin–orbit coupling, but for the values that name the coupling", "program": "dft", "known_error": "In our tests on 150 semiconductors to which it gave 1 to 4 eV, HSE06 missed the measured gap by 0.3 eV on average, and was up to about 1 eV too narrow in ionic ones."}, "notes": ["HSE06's band edges were sought on its k-mesh, at points where the ground state's bands lie at or near their edges, and where its own levels pointed to a narrower gap. So a place that symmetry doesn't fix is usually taken from those bands, and is only rough.", "Coordinates of k are in the reciprocal axes of the conventional cell."], "values": {"band_gap_eV": 2.46, "gap_type": "indirect", "valence_top_at": "near k = (0.3, 1, 0)", "conduction_bottom_at": "zone-boundary point k = (0.5, 0.5, 0)", "least_direct_gap_eV": 2.71, "least_direct_gap_at": "near k = (0.48, 0.61, 0)", "band_gap_with_spin_orbit_eV": 2.43}, "structure": {"cell": {"a": 3.371, "b": 15.643, "c": 11.441}, "sites": [["Ba", "4a", 0, 0.1156, 0], ["Ba", "4a", 0, 0.1364, 0.3561], ["Nb", "4a", 0, 0.214, 0.6424], ["Mo", "4a", 0, 0.4422, 0.2334], ["N", "4a", 0, 0.0371, 0.6547], ["N", "4a", 0, 0.2929, 0.0401], ["N", "4a", 0, 0.328, 0.279], ["N", "4a", 0, 0.328, 0.6726], ["N", "4a", 0, 0.4979, 0.3671]], "relaxed_in": "r²SCAN", "starting_structure": "a calculated one from the Alexandria database"}, "ground_state": {"method": "r²SCAN", "program": "dft", "energy_above_hull_meV_per_atom": 40, "band_gap_eV": 1.83, "magnetic_order": "none"}, "notes_on_the_results": {"notes": ["The gap with spin–orbit coupling is HSE06's, less the 0.03 eV that the coupling takes from the gap in r²SCAN on this structure."]}, "run_times": {"this_property": ["HSE06 single point with band energies (18 atoms, 40 k-points, bands at 7 k-points): 51 s on 16 vCPUs (AMD EPYC).", "r²SCAN+SOC single point with band energies (18 atoms, 40 k-points, with a search for the band edges over many further k-points): 66 s on 16 vCPUs (AMD EPYC).", "Together these used 31 vCPU-minutes.", "Of these, the runs added for a study of the band edges with spin–orbit coupling (methods run: r²SCAN+SOC) used 18 vCPU-minutes.", "A calculation may also rest on runs that weren't added for it."]}}